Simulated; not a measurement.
{"formula": "Mn2B", "space_group": "I4/mcm", "property": "relaxed structure and ground state", "method": {"name": "r²SCAN", "program": "ABINIT 10.8.3", "in_general": "The crystal is relaxed with density functional theory in ABINIT, a plane-wave PAW code, using r²SCAN, a meta-GGA functional, with spin. DFT starts from a learned potential's guess (PET-MAD or PET-OMat) where that lies near the starting structure, and from the starting structure too where the guess goes far. A few collinear magnetic orders are tried wherever a moment survives, and the relaxation keeps the starting symmetry unless such an order lowers it. All this is at 0 K, for perfectly ordered crystals, without zero-point energy, spin–orbit coupling, a Hubbard U or long-range dispersion forces. ABINIT's PAW files are the JTH set, which was made with PBE.", "caveats": ["In our tests r²SCAN made most magnetic metals' net moments too large, a few by over half. A weak moment can be several times too large, and even a large one may not be real."]}, "notes": ["In our tests r²SCAN made most magnetic metals' net moments too large, a few by over half. A weak moment can be several times too large, and even a large one may not be real."], "structure": {"cell": {"a": 5.106, "c": 4.235}, "sites": [["Mn", "8h", 0.1625, 0.6625, 0], ["B", "4a", 0, 0, 0.25]], "relaxed_in": "r²SCAN", "starting_structure": "a measured one from the Crystallography Open Database", "before_relaxation": {"space_group": "I4/mcm", "cell": {"a": 5.148, "c": 4.208}, "sites": [["Mn", "8h", 0.163, 0.663, 0], ["B", "4a", 0, 0, 0.25]]}}, "values": {"volume_Å3_per_atom": 9.2, "density_g_per_cm3": 7.26, "formation_energy_eV_per_atom": -0.259, "band_gap_eV": 0.0, "magnetic_order": "ferrimagnetic", "net_spin_moment_μB_per_formula_unit": 0.08, "largest_atomic_spin_moment_μB": 2.64}, "measured": ["Measured at an unlisted temperature: a = 5.148 Å and c = 4.208 Å (Acta Chemica Scandinavica, 1950; COD 1511237). The relaxed volume is 1.0% smaller. In the measured cell, the relaxed fractional coordinates put every atom within 0.01 Å of its measured place."], "notes_on_the_results": {"notes": ["Relaxed Mn₂B: space group I4/mcm, 6 atoms in the primitive cell, 9.20 Å³ per atom, 7.26 g/cm³", "Neighbours: Mn has 4 B at 2.19 Å and 11 Mn at 2.35 to 2.70 Å. B has 2 B at 2.12 Å and 8 Mn at 2.19 Å.", "Formation energy: −0.259 eV per atom, from antiferromagnetic δ-Mn (space group Im-3m, lower in r²SCAN than its usual form) and α-rhombohedral B (space group R-3m).", "Magnetism: ferrimagnetic, with a net moment of 0.08 μB per formula unit (μ₀M = 0.033 T). Spins are opposed in all of the Mn–Mn pairs at 2.35 Å and in all at 2.47 Å. The moments within atomic spheres, whose radii are about 0.4 of each atom's shortest bond and so grow with it, are Mn 2.53, 0.14 and −2.64 μB.", "This is the lowest state found from 17 collinear starts. On the structure relaxed from parallel spins, rougher runs with fewer k-points give the states these energies in meV per magnetic atom, by the share of Mn–Mn pairs that are opposed: half at 2.40 Å, half at 2.44 Å and half at 2.70 Å, −245; all at 2.40 Å, all at 2.44 Å and half at 2.70 Å (2.1 μB on Mn), −218; none at 2.40 Å, half at 2.44 Å and none at 2.70 Å (2.2 μB on Mn), −5.3; parallel (2.0 μB on Mn), 0. The order that ends lowest has all at 2.40 Å and all at 2.44 Å opposed. With each relaxed and with the full k-points, this state lies 268 meV per magnetic atom below parallel spins. The list leaves out the state without moments, which lies at +368. The atoms that count as magnetic here are half of the Mn.", "This order strains the crystal by up to 1.0% and shifts atoms by up to 0.01 Å, which is averaged out in the structure above.", "Band gap (r²SCAN): none, so it is a metal. The density of states at the Fermi level, averaged over about 0.1 eV, is 0.30 per eV per atom. Its spin polarisation is 43%, in favour of the minority spin."], "on_the_method": {"caveats": ["Its ground state is ferrimagnetic by opposed spins, unequal in size or number, on sites that are all alike in the starting structure."]}}, "run_times": {"this_calculation": ["ABINIT, r²SCAN single point, 24 runs: from 54 s (6 atoms, 8×8×8 k-mesh, light settings) to 1.9 h (12 atoms, 256 k-points, spin-polarised, light settings) on 16 vCPUs, summing to 8.2 h.", "The learned potential PET-OMat, finite-difference Hessian to precondition DFT's relaxation, 6 runs (6 atoms): 7 to 9 s each on 4 vCPUs (AMD EPYC), summing to 48 s.", "ABINIT, r²SCAN relaxation, 6 runs (6 atoms): from 4.0 min (7×7×7 k-mesh, 4 steps) to 85 min (864 k-points, spin-polarised, 7 steps) on 16 vCPUs, summing to 3.2 h.", "ABINIT, r²SCAN single point with band energies (6 atoms, 864 k-points, bands at 367 k-points, spin-polarised): 54 min on 16 vCPUs (Intel Xeon).", "Together these used 196 vCPU-hours."]}}